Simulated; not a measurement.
{"formula": "LaZn4Ga3", "space_group": "P4/mmm", "property": "plasma frequency and Fermi velocity", "method": {"name": "r²SCAN", "program": "The DFT code and BoltzTraP2 26.3.1", "known_error": "In our tests on 28 metals, its plasma frequencies missed the measured ones by 13% in the median and were mostly too high, most of all in the magnets Fe and FeSn, at 1.7 and 2.6 times the measured."}, "notes": ["BoltzTraP2 interpolated the bands from 147 irreducible k-points. The sums over the Fermi surface are at 300 K, without spin–orbit coupling. The plasma frequency is Drude's, unscreened. All electrons are taken to have one mean free path λ, which isn't calculated. Correlations that make electrons heavier are left out."], "values": {"plasma_frequency_eV": 5.4, "rms_fermi_velocity_1e5_m_per_s": 9.36, "resistivity_times_mean_free_path_1e-16_ohm_m2": 16.5, "lowest_plasma_frequency_eV": 4.21, "highest_plasma_frequency_eV": 5.91, "resistivity_times_mean_free_path_along_best_axis_1e-16_ohm_m2": 14.2, "resistivity_times_mean_free_path_along_worst_axis_1e-16_ohm_m2": 24.5}, "structure": {"cell": {"a": 4.31, "c": 7.975}, "sites": [["La", "1a", 0, 0, 0], ["Zn", "4i", 0, 0.5, 0.3257], ["Ga", "1b", 0, 0, 0.5], ["Ga", "2h", 0.5, 0.5, 0.1538]], "relaxed_in": "r²SCAN", "starting_structure": "a calculated one from the Alexandria database"}, "ground_state": {"method": "r²SCAN", "program": "dft", "energy_above_hull_meV_per_atom": 14, "magnetic_order": "none"}, "notes_on_the_results": {"notes": ["The plasma frequency is 5.91 eV in the ab plane and 4.21 along c, with a root mean square of 5.40. On their own k-mesh, these sums have 0.24 states per eV and atom at the Fermi level.", "The resistivity times λ is 14.2 × 10⁻¹⁶ Ω m² in the ab plane and 24.5 along c, with a harmonic mean of 16.5."]}, "run_times": {"this_property": ["r²SCAN single point with band energies, 2 runs (8 atoms, 294 k-points): 13 s (bands at 147 k-points) and 14 s (bands at 60 k-points) on 4 vCPUs (AMD EPYC).", "r²SCAN single point with band energies (8 atoms, 294 k-points, bands at 320 k-points): 9 s on 16 vCPUs (AMD EPYC).", "BoltzTraP2, band interpolation and Boltzmann transport, 2 runs (8 atoms, 4 bands): 10 s (60 irreducible k-points) and 16 s (147 irreducible k-points) on 4 vCPUs (AMD EPYC).", "Together these used 5.9 vCPU-minutes."]}}